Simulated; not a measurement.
{"formula": "Sr6Te3Se2S", "space_group": "C2/m", "property": "spin–orbit splittings at the band edges", "method": {"name": "r²SCAN with spin–orbit coupling", "program": "dft", "known_error": "In our tests on 11 semiconductors with no atom heavier than tellurium, r²SCAN's split-off energies were typically 5% under the measured ones (in Carrier and Wei, arXiv:cond-mat/0403409), while its gaps are usually too narrow, and its spin splittings have had only one test against measurement (Sakano et al., arXiv:1205.3005)."}, "notes": ["The bands, and so the gap, were made self-consistent with spin–orbit coupling, with no atom moved.", "The crystal has an inversion, which with time reversal keeps every level twofold, so no band's spins are split.", "Coordinates of k are in the reciprocal axes of the conventional cell.", "The remaining notes are on the crystal's structure and ground state.", "The gap in r²SCAN+rVV10 is typically 20 to 30% too narrow, by our tests.", "With spin–orbit coupling a gap in r²SCAN+rVV10 is usually too narrow, so it needn't be nearer the real one than the gap without."], "caution": "Some of these results are doubtful; see the notes after them.", "structure": {"cell": {"a": 19.791, "b": 4.529, "c": 9.09, "beta": 103.54}, "sites": [["Sr", "4i", 0.1604, 0, 0.5901], ["Sr", "4i", 0.1699, 0, 0.0749], ["Sr", "4i", 0.4973, 0, 0.2646], ["Te", "2a", 0, 0, 0], ["Te", "4i", 0.3326, 0, 0.6657], ["Se", "4i", 0.334, 0, 0.1679], ["S", "2c", 0, 0, 0.5]], "relaxed_in": "r²SCAN+rVV10", "starting_structure": "a calculated one from the Alexandria database"}, "values": {"r²SCAN_gap_without_the_coupling_eV": 2.12, "r²SCAN_gap_with_the_coupling_eV": 1.88, "valence_top_at": "Γ", "conduction_bottom_at": "zone-boundary point k = (1, 0, 0)", "valence_spin_splitting_meV": 0, "valence_spin_splitting_coefficient_α_eV_Å": 0, "conduction_spin_splitting_meV": 0, "conduction_spin_splitting_coefficient_α_eV_Å": 0}, "ground_state": {"method": "r²SCAN+rVV10", "program": "dft", "energy_above_hull_meV_per_atom": 27, "magnetic_order": "none"}, "notes_on_the_results": {"notes": ["Without the coupling, the valence edge at Γ has three levels within 300 meV. With it, the second pair of levels there lies 217 meV lower than the first, and the third 651 meV lower. The closest fit to one threefold level has a split-off energy of 478 meV. That doesn't count as a value, since levels so far apart may be unrelated, and fit by chance.", "Without the coupling, the conduction edge isn't a threefold level that lies clear of the other bands, so it gets no split-off energy."]}, "run_times": {"this_property": ["r²SCAN single point, 2 runs (12 atoms): 9 s (24 k-points) and 24 s (96 k-points) on 4 vCPUs (AMD EPYC).", "r²SCAN single point with band energies, 2 runs (12 atoms, 24 k-points): 12 s (bands at 44 k-points) and 14 s (bands at 74 k-points) on 16 vCPUs (AMD EPYC).", "r²SCAN single point with band energies (12 atoms, 24 k-points, bands at 11 k-points): 13 s on 4 vCPUs (AMD EPYC).", "r²SCAN+SOC single point with band energies (12 atoms, 24 k-points, with a search for the band edges over many further k-points): 17 s on 16 vCPUs (AMD EPYC).", "Together these used 15 vCPU-minutes."]}}